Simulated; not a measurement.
{"formula": "Zr2Cu2Al3", "space_group": "Cmcm", "property": "plasma frequency and Fermi velocity", "method": {"name": "r²SCAN", "program": "The DFT code and BoltzTraP2 26.3.1", "known_error": "In our tests on 28 metals, its plasma frequencies missed the measured ones by 13% in the median and were mostly too high, most of all in the magnets Fe and FeSn, at 1.7 and 2.6 times the measured."}, "notes": ["BoltzTraP2 interpolated the bands from 1089 irreducible k-points. The sums over the Fermi surface are at 300 K, without spin–orbit coupling. The plasma frequency is Drude's, unscreened. All electrons are taken to have one mean free path λ, which isn't calculated. Correlations that make electrons heavier are left out."], "values": {"plasma_frequency_eV": 2.97, "rms_fermi_velocity_1e5_m_per_s": 4.36, "resistivity_times_mean_free_path_1e-16_ohm_m2": 26.5, "lowest_plasma_frequency_eV": 2.66, "highest_plasma_frequency_eV": 3.46, "resistivity_times_mean_free_path_along_best_axis_1e-16_ohm_m2": 20.7, "resistivity_times_mean_free_path_along_worst_axis_1e-16_ohm_m2": 31.4}, "structure": {"cell": {"a": 4.122, "b": 17.638, "c": 6.476}, "sites": [["Zr", "4c", 0, 0.0372, 0.25], ["Zr", "4c", 0, 0.8422, 0.25], ["Cu", "8f", 0, 0.3008, 0.5487], ["Al", "4c", 0, 0.2113, 0.25], ["Al", "8f", 0, 0.4322, 0.054]], "relaxed_in": "r²SCAN", "starting_structure": "a calculated one from the Alexandria database"}, "ground_state": {"method": "r²SCAN", "program": "dft", "energy_above_hull_meV_per_atom": 108, "magnetic_order": "none"}, "notes_on_the_results": {"notes": ["The plasma frequency is 3.46 eV along a, 2.72 along b and 2.66 along c, with a root mean square of 2.97. On their own k-mesh, these sums have 0.30 states per eV and atom at the Fermi level.", "The resistivity times λ is 20.7 × 10⁻¹⁶ Ω m² along a, 30.4 along c and 31.4 along b, with a harmonic mean of 26.5."]}, "run_times": {"this_property": ["r²SCAN single point with band energies, 7 runs (14 atoms, 200 k-points): from 14 s to 55 s (both of those: bands at 320 k-points) on 16 vCPUs, summing to 3.0 min.", "BoltzTraP2, band interpolation and Boltzmann transport, 4 runs (14 atoms): from 3 s (6 bands, 80 irreducible k-points) to 9 s (7 bands, 1,089 irreducible k-points) on 4 vCPUs (AMD EPYC), summing to 19 s.", "Together these used 50 vCPU-minutes."]}}